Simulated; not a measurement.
{"material": "HfSn on BeTe(110)", "family": "metallic compounds on III–V and II–VI semiconductors", "design": {"semiconductor": "BeTe", "face": "(110)", "contact": "HfSn"}, "name": "HfSn on BeTe(110)", "semiconductor": "BeTe", "semiconductor_face": "(110)", "contact": "HfSn", "contact_structure": "relaxed from COD 2310242", "contact_space_group": "P2_13", "spin": "none, so any magnetic order is left out", "terminating_element": null, "segregated_element": null, "method": "Periodic cells of alternating semiconductor and contact, each with two interfaces and its own orientation of the contact, which takes the strain. The learned potential PET-MAD chose each cell's endings and arrangement. Our DFT code then relaxed all but the semiconductor's middle in r²SCAN (PAW, 480 eV). A barrier joins r²SCAN's Fermi level to the bulk's HSE06 band edges through the electrostatic potential in that middle, with spin–orbit coupling in the valence edge. It and the interface energy are means of the cell's two interfaces. The interface energy is against the bulk semiconductor and the strained contact, whose strain energy is the learned potential's, at the chemical potentials given, which are in the middle of any range that is left free, and against the pure element for any added atoms. That with no reservoir has each cell at the potentials that favour it least, of those that the two crystals allow. A relaxation has settled once its forces are under 0.12 eV/Å and the next step promises under 0.03 eV, or once they are under 0.35 eV/Å and two steps have gained under 0.03 eV.", "check_against_measurements": {"summary": "This method failed its comparison with measurements on such contacts. Against 47 published barriers of cleanly laid contacts on III–V crystals, nearly all pure metals and two on an antimony-covered face, it was 0.30 eV off (root mean square), and 0.19 eV too low on average. The difference between two contacts on one crystal was 0.22 eV off, which is worse than the 0.17 eV of predicting none, though the difference between two semiconductors under one metal did beat that. These compounds, the ordered alloys and interface energies are unchecked. So these values are this method's, and aren't known to be a real contact's.", "properties": {}}, "notes": ["every interface is clean and at 0 K; the search lets the outer 3 to 4 Å of each crystal mix, which for a reactive metal can take up most or all of the contact, as that may be only 11 Å thick", "the search is short and can miss the lowest arrangement, and the barriers have no image lowering or band bending", "the k-mesh is shifted to leave out the zone's centre, so states at a band's very edge aren't sampled; a negative barrier means that the Fermi level lies in the band, and its size is rough", "VASP supplied the band edges' small steps from the k-mesh to the true extrema, and the spin–orbit shift", "the comparison with measurements above has no II–VI crystal; in a separate one, electron barriers on ZnS, ZnTe and CdTe were nearly 0.4 eV too low"], "caution": "Some of these results are doubtful; see the notes after them.", "electron_barrier_eV": 2.12, "hole_barrier_eV": 0.29, "hse06_band_gap_eV": 2.41, "interface_energy_J_per_m2": 0.22, "interface_energy_with_no_reservoir_J_per_m2": 0.88, "values_are": "means over the cells", "cells_without_a_result": 0, "barrier_standard_error_eV": 0.18, "barrier_standard_error_is": "from the difference between a cell's two interfaces", "chemical_potentials_against_the_elements_eV": {"Be": -0.47, "Te": -0.47, "Hf": -0.36, "Sn": -0.36}, "cells": [{"contact_face": "(110)", "contact_strains_percent": [0.3, 0.3], "area_angstrom2": 45.3, "formula": "Be26Hf16Sn14Te32", "electron_barrier_eV": 2.28, "hole_barrier_eV": 0.13, "interface_energy_J_per_m2": 0.2, "k_mesh": [6, 4, 1], "largest_force_eV_per_angstrom": 0.091, "relaxation_settled": true, "thickest_mixed_layer_angstrom": 0.0, "contact_atoms": 30, "contact_atoms_over_3.6_angstrom_from_the_semiconductors": 18, "structure_from_the_learned_potential": {"lattice_angstrom": [[0.0, 5.66, 0.0], [-8.005, 0.0, 0.0], [-0.234, 2.827, 46.277]], "species": ["Sn", "Sn", "Sn", "Hf", "Hf", "Hf", "Sn", "Hf", "Te", "Te", "Te", "Te", "Te", "Be", "Be", "Te", "Te", "Be", "Be", "Be", "Be", "Te", "Te", "Te", "Te", "Be", "Be", "Te", "Te", "Be", "Be", "Te", "Te", "Be", "Be", "Te", "Te", "Be", "Be", "Te", "Te", "Be", "Be", "Te", "Te", "Be", "Be", "Te", "Te", "Be", "Be", "Te", "Te", "Be", "Be", "Be", "Te", "Be", "Te", "Be", "Be", "Te", "Te", "Te", "Te", "Te", "Hf", "Sn", "Hf", "Hf", "Hf", "Sn", "Sn", "Sn", "Hf", "Sn", "Hf", "Hf", "Sn", "Hf", "Sn", "Sn", "Hf", "Sn", "Hf", "Hf", "Sn", "Hf"], "cartesian_positions_angstrom": [[-0.887, 4.051, -19.438], [-2.838, 1.335, -18.914], [-6.228, 2.493, -18.346], [-3.774, 4.071, -18.228], [-6.813, 5.396, -17.319], [-0.861, 2.485, -16.896], [-1.57, 5.264, -16.555], [-4.091, 1.433, -16.25], [-4.796, 4.355, -15.602], [-6.779, 1.553, -15.073], [-2.197, 1.824, -14.299], [-7.994, 4.356, -12.149], [-4.003, 4.357, -12.036], [-1.996, 3.01, -11.907], [-6.015, 3.205, -11.549], [-1.991, 1.434, -10.04], [-6.012, 1.4, -9.991], [-0.02, 5.64, -10.073], [-3.98, 5.672, -10.005], [-1.995, 2.83, -8.019], [-6.01, 2.833, -7.998], [0.0, 4.257, -8.017], [-4.0, 4.248, -7.994], [-6.004, 1.415, -6.004], [-2.001, 1.415, -6.004], [-4.002, 0.0, -6.004], [0.0, 0.0, -6.004], [-4.002, 4.245, -4.002], [0.0, 4.245, -4.002], [-2.001, 2.83, -4.002], [-6.004, 2.83, -4.002], [-2.001, 1.415, -2.001], [-6.004, 1.415, -2.001], [0.0, 0.0, -2.001], [-4.002, 0.0, -2.001], [0.0, 4.245, 0.0], [-4.002, 4.245, 0.0], [-6.004, 2.83, 0.0], [-2.001, 2.83, 0.0], [-6.004, 1.415, 2.001], [-2.001, 1.415, 2.001], [-4.002, 0.0, 2.001], [0.0, 0.0, 2.001], [-4.002, 4.245, 4.002], [0.0, 4.245, 4.002], [-2.001, 2.83, 4.002], [-6.004, 2.83, 4.002], [-2.001, 1.415, 6.004], [-6.004, 1.415, 6.004], [0.0, 0.0, 6.004], [-4.002, 0.0, 6.004], [-0.003, 4.245, 7.993], [-4.001, 4.255, 8.016], [-5.999, 2.832, 7.997], [-2.009, 2.826, 8.02], [-0.027, 5.669, 10.002], [-5.996, 1.395, 9.989], [-3.985, 5.634, 10.075], [-2.014, 1.429, 10.042], [-5.995, 3.2, 11.542], [-2.009, 2.996, 11.917], [-0.001, 4.349, 12.029], [-4.016, 4.349, 12.155], [-1.806, 1.795, 14.277], [-5.23, 1.536, 15.069], [-7.228, 4.332, 15.587], [-7.922, 1.413, 16.236], [-2.428, 5.232, 16.535], [-3.135, 2.457, 16.888], [-5.196, 5.356, 17.29], [-0.228, 4.04, 18.222], [-5.78, 2.456, 18.32], [-1.153, 1.302, 18.899], [-3.12, 4.025, 19.419], [-3.958, 1.124, 20.154], [-6.358, 5.135, 20.176], [-7.138, 2.368, 21.036], [-1.117, 5.208, 21.28], [-1.873, 2.293, 22.149], [-4.256, 3.992, 22.138], [-5.119, 1.255, 22.877], [-7.112, 4.093, 23.376], [-7.98, 1.173, 24.125], [-2.365, 5.149, 24.095], [-3.116, 2.404, 24.976], [-5.097, 5.203, 25.226], [-5.877, 2.312, 26.069], [-0.274, 3.975, 26.092]]}, "structure_relaxed_in_r2scan": {"lattice_angstrom": [[0.0, 5.66, 0.0], [-8.005, 0.0, 0.0], [-0.156, 2.759, 46.351]], "species": ["Sn", "Sn", "Sn", "Hf", "Hf", "Hf", "Sn", "Hf", "Te", "Te", "Te", "Te", "Te", "Be", "Be", "Te", "Te", "Be", "Be", "Be", "Be", "Te", "Te", "Te", "Te", "Be", "Be", "Te", "Te", "Be", "Be", "Te", "Te", "Be", "Be", "Te", "Te", "Be", "Be", "Te", "Te", "Be", "Be", "Te", "Te", "Be", "Be", "Te", "Te", "Be", "Be", "Te", "Te", "Be", "Be", "Be", "Te", "Be", "Te", "Be", "Be", "Te", "Te", "Te", "Te", "Te", "Hf", "Sn", "Hf", "Hf", "Hf", "Sn", "Sn", "Sn", "Hf", "Sn", "Hf", "Hf", "Sn", "Hf", "Sn", "Sn", "Hf", "Sn", "Hf", "Hf", "Sn", "Hf"], "cartesian_positions_angstrom": [[-0.918, 4.093, -19.462], [-2.905, 1.348, -18.964], [-6.196, 2.466, -18.378], [-3.8, 4.091, -18.254], [-6.824, 5.341, -17.332], [-0.842, 2.484, -16.971], [-1.584, 5.266, -16.605], [-4.054, 1.441, -16.235], [-4.809, 4.339, -15.558], [-6.747, 1.554, -15.129], [-2.176, 1.799, -14.299], [-7.991, 4.339, -12.151], [-3.997, 4.342, -12.026], [-1.984, 3.045, -11.798], [-6.012, 3.193, -11.528], [-1.986, 1.417, -10.022], [-6.009, 1.394, -9.985], [-0.011, 5.632, -10.058], [-3.978, 5.671, -9.99], [-1.992, 2.83, -8.003], [-6.007, 2.838, -7.984], [-0.001, 4.254, -8.016], [-3.997, 4.248, -7.998], [-6.004, 1.415, -6.004], [-2.001, 1.415, -6.004], [-4.002, 0.0, -6.004], [0.0, 0.0, -6.004], [-4.002, 4.245, -4.002], [0.0, 4.245, -4.002], [-2.001, 2.83, -4.002], [-6.004, 2.83, -4.002], [-2.001, 1.415, -2.001], [-6.004, 1.415, -2.001], [0.0, 0.0, -2.001], [-4.002, 0.0, -2.001], [0.0, 4.245, 0.0], [-4.002, 4.245, 0.0], [-6.004, 2.83, 0.0], [-2.001, 2.83, 0.0], [-6.004, 1.415, 2.001], [-2.001, 1.415, 2.001], [-4.002, 0.0, 2.001], [0.0, 0.0, 2.001], [-4.002, 4.245, 4.002], [0.0, 4.245, 4.002], [-2.001, 2.83, 4.002], [-6.004, 2.83, 4.002], [-2.001, 1.415, 6.004], [-6.004, 1.415, 6.004], [0.0, 0.0, 6.004], [-4.002, 0.0, 6.004], [-0.008, 4.246, 7.996], [-4.003, 4.252, 8.014], [-6.002, 2.837, 7.984], [-2.012, 2.829, 8.002], [-0.029, 5.669, 9.986], [-6.002, 1.391, 9.981], [-3.994, 5.63, 10.054], [-2.02, 1.416, 10.018], [-6.0, 3.189, 11.524], [-2.022, 3.031, 11.808], [-0.011, 4.336, 12.018], [-4.02, 4.334, 12.144], [-1.84, 1.77, 14.261], [-5.28, 1.516, 15.089], [-7.216, 4.299, 15.527], [-7.972, 1.402, 16.2], [-2.438, 5.223, 16.568], [-3.185, 2.442, 16.927], [-5.205, 5.306, 17.298], [-0.227, 4.045, 18.217], [-5.826, 2.431, 18.34], [-1.128, 1.304, 18.921], [-3.108, 4.039, 19.421], [-3.959, 1.144, 20.124], [-6.372, 5.182, 20.15], [-7.123, 2.413, 21.088], [-1.118, 5.233, 21.294], [-1.872, 2.331, 22.178], [-4.257, 4.034, 22.166], [-5.083, 1.28, 22.887], [-7.129, 4.106, 23.417], [-7.946, 1.2, 24.135], [-2.321, 5.15, 24.128], [-3.074, 2.387, 25.009], [-5.077, 5.231, 25.208], [-5.82, 2.336, 26.165], [-0.226, 3.962, 26.184]]}}, {"contact_face": "(110)", "contact_strains_percent": [0.3, 0.3], "area_angstrom2": 45.3, "formula": "Be24Hf16Sn14Te31", "electron_barrier_eV": 1.97, "hole_barrier_eV": 0.44, "interface_energy_J_per_m2": 0.24, "rough_electron_barriers_at_the_semiconductors_upper_and_lower_faces_from_the_field_in_its_middle_eV": [1.61, 2.32], "k_mesh": [6, 4, 1], "largest_force_eV_per_angstrom": 0.09, "relaxation_settled": true, "thickest_mixed_layer_angstrom": 0.0, "contact_atoms": 30, "contact_atoms_over_3.6_angstrom_from_the_semiconductors": 19, "structure_from_the_learned_potential": {"lattice_angstrom": [[0.0, 5.66, 0.0], [-8.005, 0.0, 0.0], [-1.651, -2.225, 45.45]], "species": ["Sn", "Sn", "Sn", "Hf", "Hf", "Hf", "Sn", "Hf", "Te", "Te", "Te", "Te", "Te", "Be", "Be", "Te", "Te", "Be", "Be", "Be", "Be", "Te", "Te", "Te", "Te", "Be", "Be", "Te", "Te", "Be", "Be", "Te", "Te", "Be", "Be", "Te", "Te", "Be", "Be", "Te", "Te", "Be", "Be", "Te", "Te", "Be", "Be", "Te", "Te", "Be", "Be", "Te", "Te", "Be", "Be", "Be", "Be", "Te", "Te", "Te", "Te", "Te", "Te", "Hf", "Sn", "Hf", "Hf", "Hf", "Sn", "Sn", "Sn", "Hf", "Sn", "Hf", "Hf", "Sn", "Hf", "Sn", "Sn", "Hf", "Sn", "Hf", "Hf", "Sn", "Hf"], "cartesian_positions_angstrom": [[-3.098, 5.166, -19.364], [-1.151, 2.19, -18.85], [-5.736, 1.039, -18.269], [-0.198, 5.126, -18.142], [-5.162, 3.798, -17.25], [-3.121, 1.063, -16.796], [-2.396, 3.932, -16.496], [-7.88, 2.138, -16.204], [-7.165, 4.858, -15.529], [-5.214, 1.98, -14.996], [-1.727, 1.627, -14.224], [-3.993, 4.359, -12.15], [0.0, 4.337, -12.014], [-2.009, 2.973, -11.931], [-5.977, 3.192, -11.589], [-2.006, 1.427, -10.033], [-5.989, 1.403, -10.0], [-3.977, 5.639, -10.065], [-0.016, 5.666, -10.006], [-2.004, 2.828, -8.02], [-5.996, 2.831, -8.003], [-3.997, 4.252, -8.012], [0.001, 4.246, -7.99], [-6.004, 1.415, -6.004], [-2.001, 1.415, -6.004], [-4.002, 0.0, -6.004], [0.0, 0.0, -6.004], [-4.002, 4.245, -4.002], [0.0, 4.245, -4.002], [-2.001, 2.83, -4.002], [-6.004, 2.83, -4.002], [-2.001, 1.415, -2.001], [-6.004, 1.415, -2.001], [0.0, 0.0, -2.001], [-4.002, 0.0, -2.001], [0.0, 4.245, 0.0], [-4.002, 4.245, 0.0], [-6.004, 2.83, 0.0], [-2.001, 2.83, 0.0], [-6.004, 1.415, 2.001], [-2.001, 1.415, 2.001], [-4.002, 0.0, 2.001], [0.0, 0.0, 2.001], [-4.002, 4.245, 4.002], [0.0, 4.245, 4.002], [-2.001, 2.83, 4.002], [-6.004, 2.83, 4.002], [-2.001, 1.415, 6.004], [-6.004, 1.415, 6.004], [0.0, 0.0, 6.004], [-4.002, 0.0, 6.004], [-4.011, 4.23, 8.005], [-0.003, 4.228, 8.003], [-2.009, 2.811, 8.046], [-6.01, 2.797, 8.065], [-0.004, 0.39, 9.514], [-4.016, 0.388, 9.522], [-2.008, 1.508, 10.131], [-6.013, 1.499, 10.172], [-4.006, 2.786, 13.588], [-1.616, 0.18, 13.947], [-0.388, 2.842, 13.981], [-6.373, 5.64, 14.687], [-5.965, 2.83, 15.493], [-3.432, 4.481, 16.033], [-2.61, 1.707, 16.074], [-0.57, 4.521, 16.385], [-5.641, 0.055, 17.424], [-0.065, 1.742, 17.557], [-4.695, 2.728, 18.197], [-2.672, 5.837, 18.692], [-1.889, 3.044, 19.439], [-7.504, 4.67, 19.418], [-6.75, 1.771, 20.277], [-4.725, 4.563, 20.495], [-3.997, 1.814, 21.401], [-1.587, 0.147, 21.414], [-0.743, 2.892, 22.138], [-6.727, 5.705, 22.618], [-5.884, 2.968, 23.368], [-3.502, 4.661, 23.342], [-2.751, 1.742, 24.232], [-0.757, 4.609, 24.479], [0.018, 1.832, 25.312], [-5.592, 0.179, 25.339]]}, "structure_relaxed_in_r2scan": {"lattice_angstrom": [[0.0, 5.66, 0.0], [-8.005, 0.0, 0.0], [-1.717, -2.076, 45.522]], "species": ["Sn", "Sn", "Sn", "Hf", "Hf", "Hf", "Sn", "Hf", "Te", "Te", "Te", "Te", "Te", "Be", "Be", "Te", "Te", "Be", "Be", "Be", "Be", "Te", "Te", "Te", "Te", "Be", "Be", "Te", "Te", "Be", "Be", "Te", "Te", "Be", "Be", "Te", "Te", "Be", "Be", "Te", "Te", "Be", "Be", "Te", "Te", "Be", "Be", "Te", "Te", "Be", "Be", "Te", "Te", "Be", "Be", "Be", "Be", "Te", "Te", "Te", "Te", "Te", "Te", "Hf", "Sn", "Hf", "Hf", "Hf", "Sn", "Sn", "Sn", "Hf", "Sn", "Hf", "Hf", "Sn", "Hf", "Sn", "Sn", "Hf", "Sn", "Hf", "Hf", "Sn", "Hf"], "cartesian_positions_angstrom": [[-3.034, 5.067, -19.376], [-1.062, 2.137, -18.875], [-5.773, 1.008, -18.344], [-0.161, 5.061, -18.165], [-5.147, 3.793, -17.273], [-3.17, 1.004, -16.877], [-2.381, 3.874, -16.53], [-7.916, 2.067, -16.161], [-7.142, 4.834, -15.483], [-5.246, 1.956, -15.031], [-1.765, 1.579, -14.192], [-4.009, 4.381, -12.13], [-0.02, 4.349, -12.004], [-2.028, 3.004, -11.902], [-5.986, 3.211, -11.56], [-2.013, 1.446, -10.024], [-5.998, 1.414, -9.994], [-3.981, 5.656, -10.049], [-0.027, 5.687, -9.994], [-2.008, 2.843, -8.009], [-6.0, 2.844, -7.994], [-4.003, 4.263, -8.009], [-0.003, 4.258, -7.993], [-6.004, 1.415, -6.004], [-2.001, 1.415, -6.004], [-4.002, 0.0, -6.004], [0.0, 0.0, -6.004], [-4.002, 4.245, -4.002], [0.0, 4.245, -4.002], [-2.001, 2.83, -4.002], [-6.004, 2.83, -4.002], [-2.001, 1.415, -2.001], [-6.004, 1.415, -2.001], [0.0, 0.0, -2.001], [-4.002, 0.0, -2.001], [0.0, 4.245, 0.0], [-4.002, 4.245, 0.0], [-6.004, 2.83, 0.0], [-2.001, 2.83, 0.0], [-6.004, 1.415, 2.001], [-2.001, 1.415, 2.001], [-4.002, 0.0, 2.001], [0.0, 0.0, 2.001], [-4.002, 4.245, 4.002], [0.0, 4.245, 4.002], [-2.001, 2.83, 4.002], [-6.004, 2.83, 4.002], [-2.001, 1.415, 6.004], [-6.004, 1.415, 6.004], [0.0, 0.0, 6.004], [-4.002, 0.0, 6.004], [-4.01, 4.22, 8.0], [-0.0, 4.217, 7.996], [-2.006, 2.808, 8.035], [-6.007, 2.794, 8.053], [-0.005, 0.368, 9.518], [-4.012, 0.368, 9.528], [-2.006, 1.501, 10.115], [-6.014, 1.489, 10.154], [-4.013, 2.825, 13.557], [-1.676, 0.172, 13.934], [-0.42, 2.845, 14.037], [-6.378, 5.639, 14.645], [-5.955, 2.812, 15.501], [-3.434, 4.454, 16.049], [-2.594, 1.679, 16.119], [-0.541, 4.54, 16.422], [-5.618, 0.108, 17.393], [-0.004, 1.766, 17.558], [-4.665, 2.751, 18.23], [-2.614, 5.802, 18.695], [-1.845, 2.999, 19.43], [-7.463, 4.619, 19.339], [-6.735, 1.729, 20.303], [-4.711, 4.59, 20.513], [-3.983, 1.803, 21.433], [-1.573, 0.103, 21.445], [-0.715, 2.857, 22.169], [-6.713, 5.706, 22.656], [-5.884, 2.958, 23.396], [-3.535, 4.667, 23.367], [-2.784, 1.772, 24.261], [-0.772, 4.603, 24.453], [-0.042, 1.823, 25.389], [-5.607, 0.229, 25.417]]}}], "notes_on_the_results": {"notes": ["in cells 1 and 2 the two interfaces together are rich in the semiconductor's anions, as the search could choose among a face's endings and add atoms; a real contact with fewer to draw on could have another barrier", "the search could add or remove atoms at the chemical potentials given, as if from a reservoir, and the interface energy includes what that gained; had the two crystals been their only source, with pure elements left over, the same cells would give 0.88 J/m², or less if those elements reacted in turn"]}, "run_times": ["structure search with the learned potential PET-MAD, 4 runs (85 to 131 atoms): 234 to 695 s each on 16 vCPUs (AMD EPYC, Intel Xeon).", "r²SCAN relaxation in our DFT code, 2 runs (85 to 88 atoms): 67 to 90 s each on 16 vCPUs (AMD EPYC).", "r²SCAN single point in our DFT code (88 atoms): 564 s on 16 vCPUs (AMD EPYC).", "r²SCAN single point in our DFT code (85 atoms): 158 s on 16 vCPUs (AMD EPYC)."]}